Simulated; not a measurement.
{"formula": "CaMgF4", "space_group": "P4/nbm", "property": "elastic stiffness", "method": {"name": "r²SCAN, from the stresses under small strains with the atoms relaxed, at 0 K", "program": "dft", "known_error": "In our tests of r²SCAN on semiconductors and insulators without moments, the bulk modulus was typically 6% from the measured one (167 crystals), and the shear modulus 4%, mostly too high (57)."}, "notes": ["The remaining notes are on the crystal's structure and ground state.", "The gap of a halide in r²SCAN is typically 25 to 35% too narrow, by our tests."], "caution": "Some of these results are doubtful; see the notes after them.", "structure": {"origin_choice": 2, "cell": {"a": 5.349, "c": 5.132}, "sites": [["Ca", "2a", 0.25, 0.25, 0], ["Mg", "2d", 0.75, 0.25, 0.5], ["F", "8m", 0.0581, 0.9419, 0.2551]], "relaxed_in": "r²SCAN", "starting_structure": "a calculated one from the Alexandria database"}, "values": {"bulk_modulus_GPa": null, "shear_modulus_GPa": null, "young_modulus_GPa": null, "poisson_ratio": null, "elastically_stable": null, "elastic_constants_GPa": null, "density_g_per_cm3": 3.17}, "ground_state": {"method": "r²SCAN", "program": "dft", "energy_above_hull_meV_per_atom": 55, "magnetic_order": "none"}, "notes_on_the_results": {"notes": ["A strain of about 1% moves atoms by up to 0.17 Å, too far for the stresses to be taken as linear in it, so there are no reliable elastic constants. The crystal is very soft along that motion, or unstable. Atoms of the site Mg move furthest, one of them roughly along b, under the strain ε₂ = +1%, ε₅ = −1.5% (x along a and y in the plane of a and b).", "A linear fit to the stresses all the same gives, in GPa, C₁₁ = 130, C₁₂ = 52.8, C₁₃ = 56.2, C₃₃ = 171, C₄₄ = −136, C₆₆ = 27.7 (atoms relaxed under strains of about 1%, x along a and y in the plane of a and b). By those the crystal would be mechanically unstable, but such a fit can't show that it is. These numbers may be far off, and don't count as results.", "The remaining notes are on the crystal's structure and ground state.", "Another structure of this formula, one from Alexandria in space group C2/c, lies 18 meV per atom below the crystal."]}, "run_times": {"this_property": ["r²SCAN relaxation in a fixed cell for the elastic constants, 2 runs (12 atoms, 128 k-points): 7 s (5 steps) and 19 s (6 steps) on 16 vCPUs.", "r²SCAN relaxation in a fixed cell for the elastic constants, 2 runs (12 atoms, 128 k-points, 4 steps): 31 to 33 s each on 4 vCPUs (Intel Xeon).", "Together these used 11 vCPU-minutes."]}}